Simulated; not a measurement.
{"formula": "Y2Ir4AlGe3", "space_group": "P-4m2", "property": "optical response and colour of a metal", "method": {"name": "r²SCAN", "program": "dft", "known_error": "In our tests on 21 metals, its reflectance near 633 nm missed the measured one by 4 percentage points in the median, but by 19 to 28 in copper, TiN and AuAl₂, and in an earlier test by 38 in VN."}, "notes": ["The spectrum is that of independent particles, without local fields or spin–orbit coupling. The free electrons' damping isn't calculated, but taken as 0.1 eV. The transitions between bands are smeared by 0.1 eV, and their lifetimes, which would smooth peaks and dips, are left out.", "A reflectance is a flat surface's at normal incidence, and the colour is that of its mirror reflection in daylight. They and ε are means over polarisations. The film is free-standing and has that mean ε, and the sunlight is AM1.5G. The sphere is far smaller than the wavelength, and a value for a range is a mean over photon energy.", "The lowest plasmon is taken as the first energy at which ε₁ rises through zero with an ε₂ under 2, or under 5 if that zero is sharp. The strongest peak of energy loss can lie far higher. Over 8 eV ε₁ often grazes zero, so the plasmon can be many eV wide, and another zero could have counted. Its energy hasn't been tested against measurement."], "values": {"unscreened_plasma_energy_of_free_electrons_eV": 3.95, "least_unscreened_plasma_energy_over_polarisations_eV": 2.95, "polarisation_of_plasmon_and_onset": "across c", "lowest_plasmon_eV": 19.12, "interband_onset_eV": null, "reflectance_percent": {"450 nm": 48, "550 nm": 47, "633 nm": 51, "650 nm": 52}, "permittivity_at_633_nm": {"ε1": 0.86, "ε2": 16}, "interband_ε2": {"0.5 eV": 45, "0.75 eV": 40, "1 eV": 36, "1.25 eV": 18, "1.5 eV": 20, "2 eV": 15, "3 eV": 11, "5 eV": 7.5}, "colour_CIELAB": {"L*": 75, "a*": 0, "b*": 1, "C*": 1}, "sunlight_absorbed_by_an_opaque_piece_percent": 45, "daylight_through_a_10_nm_film_percent": 28, "width_of_hyperbolic_range_eV": 0.0, "absorption_of_a_small_sphere_in_water_um2_per_um3": {"400 to 700 nm": 17, "700 to 1350 nm": 6.4}, "mean_interband_ε2_from_800_to_2500_nm": 31}, "structure": {"cell": {"a": 4.137, "c": 10.329}, "sites": [["Y", "2g", 0, 0.5, 0.2474], ["Ir", "1a", 0, 0, 0], ["Ir", "1b", 0.5, 0.5, 0], ["Ir", "2g", 0, 0.5, 0.6352], ["Al", "1c", 0.5, 0.5, 0.5], ["Ge", "1d", 0, 0, 0.5], ["Ge", "2g", 0, 0.5, 0.8688]], "relaxed_in": "r²SCAN", "starting_structure": "a calculated one from the Alexandria database"}, "ground_state": {"method": "r²SCAN", "program": "dft", "energy_above_hull_meV_per_atom": 64, "magnetic_order": "none"}, "notes_on_the_results": {"notes": ["The free electrons' plasma energy is 3.95 eV (4.4 across c and 2.9 along c). The plasmon is given for light polarised across c, where the crystal conducts best. That polarisation's ε₁ first rises through zero at 1.23 eV, but with an ε₂ of 13 that is too damped to count as a plasmon. The lowest zero that is sharp, or has little loss, is the plasmon at 19.12 eV.", "For light polarised across c, the ε₂ of the transitions between bands is already over 1 at 0.3 eV, the lowest energy that is looked at, so no onset is given. A clear window, in which it stays under 1 just above the plasmon, is looked for only where the plasmon lies under 5 eV.", "At 633 nm, by axis, ε is 4.0 + 17i across c and −5.4 + 13i along c. Depending on the polarisation, it reflects 48% across c and 57% along c, a contrast of 9 points.", "The absorption of a small sphere of it in water has no strong, clear peak between 0.5 and 5 eV, but rises to 48 μm² per μm³ by 5 eV. The sphere's plasmon needs ε₁ near −3.5 and a small ε₂.", "From 1.24 eV to 2.32 eV, ε₁ is negative for one polarisation and positive for another, and that is the widest of several such stretches. But to count as hyperbolic it has to be larger in size than ε₂ in both, and no such range is 0.05 eV wide. Within that stretch it comes nearest at 1.64 eV, where ε is 6.6 + 17i across c and −15 + 19i along c."]}, "run_times": {"this_property": ["r²SCAN single point with independent-particle optics (10 atoms, 384 k-points, 192-point k-mesh for the optics, 154 bands, k·p interpolation between the k-points): 1.7 min on 4 vCPUs (AMD EPYC)."]}}